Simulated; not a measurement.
{"formula": "Sr5In2Ga", "space_group": "Pbam", "property": "electric field gradients and quadrupole couplings", "method": {"name": "r²SCAN", "program": "dft", "known_error": "These runs use the DFT code's usual PAW data, as the ground state did."}, "notes": ["The gradients are for atoms at rest. Vzz is the tensor's principal value of largest size. A coupling is the size of eQVzz/h, for the isotope's tabulated quadrupole moment Q (Stone, IAEA, INDC(NDS)-0833, 2021). A site's number counts its element's sites in the structure's order.", "Spin–orbit coupling is left out, which can move the gradients at and beside In. In our tests it moved some heavy elements' by next to nothing, and Bi's in Bi₂Se₃ by over half."], "caution": "Some of these results are doubtful; see the notes after them.", "structure": {"cell": {"a": 7.437, "b": 13.995, "c": 5.639}, "sites": [["Sr", "2a", 0, 0, 0], ["Sr", "4g", 0.135, 0.2838, 0], ["Sr", "4h", 0.1653, 0.5996, 0.5], ["In", "4h", 0.1245, 0.8572, 0.5], ["Ga", "2c", 0, 0.5, 0]], "relaxed_in": "r²SCAN", "starting_structure": "a calculated one from the Alexandria database"}, "values": {"sites": {"Sr1": {"Vzz_1e21_V_per_m2": 4.46, "asymmetry": 0.32, "isotope": "87Sr", "quadrupole_coupling_size_MHz": 32.9, "highest_NQR_line_MHz": 5.43}, "Sr2": {"Vzz_1e21_V_per_m2": 4.08, "asymmetry": 0.05, "isotope": "87Sr", "quadrupole_coupling_size_MHz": 30.1, "highest_NQR_line_MHz": 5.02}, "Sr3": {"Vzz_1e21_V_per_m2": 0.49, "asymmetry": 0.07, "isotope": "87Sr", "quadrupole_coupling_size_MHz": 3.64, "highest_NQR_line_MHz": 0.607}, "In": {"Vzz_1e21_V_per_m2": -12.2, "asymmetry": 0.23, "isotope": "115In", "quadrupole_coupling_size_MHz": 228, "highest_NQR_line_MHz": 37.9}, "Ga": {"Vzz_1e21_V_per_m2": -5.67, "asymmetry": 0.76, "Vzz_axis": "at 46° to its shortest bond (to Sr)", "isotope": "69Ga", "quadrupole_coupling_size_MHz": 23.5, "highest_NQR_line_MHz": 12.8}}}, "ground_state": {"method": "r²SCAN", "program": "dft", "energy_above_hull_meV_per_atom": 66, "magnetic_order": "antiferromagnetic", "kind_of_order_is_decided_in_this_method": false}, "notes_on_the_results": {"notes": ["By Löwdin's projections in the DFT code, Ga's p orbital along the axis of Vzz holds 0.93 electrons, and the two across it 0.72 each on average. These counts move charge from anions to cations, so they compare only between sites with like neighbours, and to about 0.03 electron. In our tests such counts followed large changes of a gradient, but not always those of about 10%.", "At Sr1, Sr2, Sr3 and In, a coarser mesh of k-points may change the gradient by up to a quarter, or by 0.04 × 10²¹ V/m² where it is small.", "The gradients are those of the magnetic state, whose order, uneven filling of the orbitals or slight distortion can give a site a gradient or an asymmetry that the structure's symmetry forbids. Where it makes a site's atoms differ, the largest is given. Vzz runs from +3.55 to +4.08 at Sr2, from −0.31 to +0.49 at Sr3 and from −12.2 to −10.9 at In. An NQR line leaves out the hyperfine field of that order, which would split it.", "The remaining notes are on the crystal's structure and ground state.", "The magnetic order is undecided, since the lowest states are too close to rank with confidence. DFT often gives a metal weak moments that the real one lacks, so this one's may not be real.", "In its magnetic order, a distortion shifts atoms by up to 0.07 Å, which is averaged out in the structure that is given."]}, "run_times": {"this_property": ["r²SCAN single point with electric field gradients (32 atoms, 90 k-points, spin-polarised): 5.5 min on 16 vCPUs (Intel Xeon).", "r²SCAN single point with electric field gradients on a coarser k-mesh as a check (32 atoms, 60 k-points, spin-polarised): 4.5 min on 16 vCPUs (Intel Xeon).", "r²SCAN single point, 2 runs (32 atoms, 84 k-points, spin-polarised): 7.0 to 13 min each on 16 vCPUs (AMD EPYC).", "Together these used 7.9 vCPU-hours."]}}